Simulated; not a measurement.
{"formula": "Mg6ZrSn", "space_group": "Amm2", "property": "Bader charges", "method": {"name": "r²SCAN, with Bader's analysis of the density", "program": "our DFT code", "known_error": "In our tests on over 100 crystals, our DFT code's and VASP's mean charges of an element differed by 0.01 e in the median, and by about 0.3 e at most, in perchlorates, where our DFT code's match a calculation with all the electrons."}, "notes": ["Sites are numbered by element in the order of the structure's list, and are given only where an element's atoms differ by 0.05 e or more.", "A Bader charge is not an oxidation state: in a salt it's usually smaller, and in an alloy it also counts how the atoms share the space.", "Our own script averages the atoms' charges, and gives any maximum of the density on a bond between two like atoms of a non-metal or metalloid to those atoms.", "Electrons between the atoms, as in an electride, count as an atom's unless the density has a maximum there.", "The values leave out spin–orbit coupling."], "caution": "The crystal's structure or ground state is in some doubt; see the notes after the results.", "values": {"mean_charges_e": {"Mg": 0.92, "Zr": -2.16, "Sn": -2.71}, "charges_of_unlike_sites_e": {"Mg1": 0.34, "Mg2": 0.74, "Mg3": 1.08, "Mg4": 1.14}, "mean_basin_volumes_Å3": {"Mg": 12.7, "Zr": 47.6, "Sn": 47.9}, "electrons_outside_the_atoms_per_formula_unit": 0.65}, "structure": {"cell": {"a": 5.119, "b": 6.139, "c": 11.293}, "sites": [["Mg", "2a", 0, 0, -0.003], ["Mg", "2a", 0, 0, 0.5], ["Mg", "4d", 0, 0.2422, 0.2462], ["Mg", "4e", 0.5, 0.2494, 0.5901], ["Zr", "2b", 0.5, 0, 0.3427], ["Sn", "2b", 0.5, 0, 0.8375]], "relaxed_in": "r²SCAN", "starting_structure": "a calculated one from the Alexandria database"}, "ground_state": {"method": "r²SCAN", "program": "our DFT code", "energy_above_hull_meV_per_atom": 115, "magnetic_order": "antiferromagnetic"}, "notes_on_the_results": {"notes": ["The density has maxima away from the nuclei, whose 0.65 electrons per formula unit belong to no atom.", "The basins leave out 3% of the cell, where the density is under 0.001 electrons per bohr³ or belongs to no atom.", "The remaining notes are on the crystal's structure and ground state.", "Learned potentials relaxed some other structures of this formula and put them higher, and DFT didn't calculate them, so one may still be lower.", "Only some starts reach its moments, and DFT often gives such a metal moments that the real one lacks, so this one's may not be real.", "In its magnetic order, a distortion strains the crystal by up to 0.3% and shifts atoms by up to 0.02 Å, which is averaged out in the structure that is given."]}, "run_times": {"this_property": ["Our DFT code, r²SCAN single point with Bader charges, 2 runs (16 atoms, 384 k-points, spin-polarised): 2.6 to 3.6 min each on 16 vCPUs (AMD EPYC)."]}}